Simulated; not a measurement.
{"subject": "Diffusion of one W adatom on Ag(111) under 1.5% of biaxial tension", "series": ["Adatoms on Ag(111) under 1.5% of biaxial tension, in which the adatom changes", "W adatoms on Ag(111), under strain, in which the biaxial strain changes"], "substrate": "The cell has Ag₆₄ and one adatom, in 11.70 × 11.70 Å at 60°, and is 22.6 Å high. It was cut from the fcc crystal (a = 4.077 Å in r²SCAN+rVV10), with close-packed rows along x, and its lowest 32 atoms are held. The clean slab was relaxed in each semilocal method, also from one random shake, which found nothing lower by over 0.02 eV. No other reconstruction was tried, whatever the real face does.", "method": {"r²SCAN+rVV10": "Plane-wave PAW in the DFT code, with a cutoff of 450 eV (the middle of a smooth one), 3 × 3 k-points centred on Γ, Gaussian smearing of 0.15 eV extrapolated to zero, and a dipole correction. Spin is collinear, with a free moment. Each site and saddle is converged to 0.03 eV/Å on DFT's own forces, and each saddle's DFT curvature along its path is negative or nearly zero, unless a doubt says otherwise. Forces had an SCF tolerance of 1e-6 eV an atom, which is looser than the default. Each energy had the default, and the program's search for lower electronic states.", "PBEsol": "Converged in the same way at its own lattice constant (-0.6%), with a cutoff of 420 eV. Its points began at r²SCAN+rVV10's, and it had no search of its own for other sites or paths.", "RPBE": "Converged in the same way at its own lattice constant (+3.3%), with a cutoff of 420 eV. Its points began at r²SCAN+rVV10's, and it had no search of its own for other sites or paths.", "search": "The learned potential PET-MAD-S v1.6.0 and then PET-OMat-S v1.0.0, corrected to this case's 15 r²SCAN+rVV10 points, proposed the structures. From 6 unlike places it found 2 sites and traced 1 path between sites, and 4 exchanges with one surface atom, of which DFT followed the lowest if it came within about 0.6 eV of the hops. Every energy here is DFT's, but which sites a saddle joins, and the stability of each point in other directions, rest on that corrected potential. An exchange that DFT didn't follow can still end far below the adatom's lowest site.", "left_out": "The energies have no zero-point or thermal part, and no spin–orbit coupling. The cell is neutral, and the surface has no defects but those named."}, "known_errors": ["No measurement on a strained, capped, alloyed or partly covered metal was compared. Against 87 measured barriers on flat faces, mostly of metals, r²SCAN+rVV10's median error is 26% (0.08 eV), more often too high than too low, which misses our mark of 20%. Between cases that share an adatom or a substrate and differ by over 0.1 eV, it has the right order in 169 of 186 pairs, with a mean error of 47% of the mean difference. The measurements have errors too, and those of different laboratories sometimes differ severalfold. On the 67 that all three have, the median errors are 25% in r²SCAN+rVV10, 26% in PBEsol and 19% in RPBE.", "Against 26 measured adsorption energies of metal atoms, nearly all on metals, r²SCAN+rVV10's median error is 26% (0.53 eV; always guessing the measured median gives 15%), and it binds too strongly in 21. That misses our mark of 10%.", "A harder search from other starts, begun on another potential, was made for 24 random cases of this sort. It changed none of 31 barriers by over 0.03 eV, and 2 more had a value in only one of the searches. Rearranged structures are only met by chance, and it met one over 0.1 eV below the usual search's lowest in 1 of those cases. In one its lowest site was 1.6 eV (20%) higher.", "In 15 random cases on flat metals, two more layers with a finer k-mesh and more vacuum changed barriers by a mean of 0.01 eV (2% of their mean size) and at most 0.03 eV, and adsorption energies by a mean of 0.04 eV (1% or less of their mean size) and at most 0.14 eV. In 1 case the larger cell gave no barrier. In one more the two cells' lowest sites were unlike structures, 2.8 eV apart.", "In 11 random cases on flat metals, a wider cell changed barriers by a mean of 0.01 eV (3% of their mean size) and at most 0.07 eV, and adsorption energies by a mean of 0.04 eV (1% of their mean size) and at most 0.11 eV. In one more the two cells' lowest sites were unlike structures, 1.1 eV apart."], "meanings": "An adsorption energy is from the clean slab and the free atom, and is negative where the atom binds. A barrier for hopping is the highest saddle on the lowest route that was found from the adatom's lowest site to a copy of it, less that site's energy. A structure counts as rearranged, and not as a site, if an atom of the slab has left its place, or if the adatom lies over 2 Å below where it would touch the slab from above (by covalent radii).", "energies_eV": {"barrier for hopping, in the easiest direction": {"r²SCAN+rVV10": 0.036, "PBEsol": 0.03, "RPBE": 0.023}, "adsorption energy": {"r²SCAN+rVV10": -2.382, "PBEsol": -2.757, "RPBE": -1.884}}, "agreement_between_methods": ["The barrier for hopping spans 0.013 eV among these 3 methods, or 44% of their mean size.", "The adsorption energy spans 0.873 eV among these 3 methods, or 37% of their mean size.", "They agree on the sign of each energy that more than one of them gives."], "rates_per_second": {"about": "At 25, 100, 250 and 400 °C, for crossing one copy of that saddle from the site that its barrier counts from, by transition-state theory with no tunnelling or recrossing. Every method takes r²SCAN+rVV10's prefactors, which treat the adatom alone, on a held slab, as a quantum harmonic oscillator. The prefactors haven't been checked against measurements, and an error of 0.1 eV in a barrier changes a rate 49-fold at 25 °C and 5.6-fold at 400 °C.", "hopping, in the easiest direction": {"prefactor": "1.1e12, 1.1e12, 1.1e12, 1.1e12 (from vibrations of 1.4, 1.5 and 2.9 THz at the site, and 2.0 and 2.9 THz across the saddle)", "note": "The barrier is under 3 kT from 25 °C in r²SCAN+rVV10, PBEsol and RPBE. The motion is then no longer by separate hops, and the rate is only a scale.", "r²SCAN+rVV10": "2.7e11, 3.5e11, 4.8e11, 5.8e11", "PBEsol": "3.4e11, 4.2e11, 5.5e11, 6.4e11", "RPBE": "4.4e11, 5.3e11, 6.5e11, 7.2e11", "fastest_over_slowest": "1.7, 1.5, 1.3, 1.3"}}, "routes_in_r²SCAN+rVV10": {"barrier for hopping, in the easiest direction": "Routes of this height span the whole plane. On the corrected potential one of them has 2 moves, of 1.7 and 1.7 Å, and advances by (1.5, -2.5) Å."}, "sites_and_saddles_in_r²SCAN+rVV10": {"lowest site": {"place": "an fcc hollow (above no atom of the second layer)", "nearest_neighbours_A": "3 Ag at 2.75", "height_over_the_clean_slab's_outermost_atom_A": 2.09, "most_displaced_atom_of_the_slab": "Ag, by 0.08 Å", "adatom's_Bader_charge_e": 0.24, "adatom's_Hirshfeld_moment_muB": 4.36, "cell's_moment_muB": 5.03, "change_in_the_work_function_eV": -0.28, "atoms_around_the_adatom_A": "W 0.00 0.00 0.00; Ag -1.51 -0.88 -2.12; Ag 0.02 1.77 -2.11; Ag 1.54 -0.87 -2.11; Ag -2.89 1.69 -2.06; Ag 0.02 -3.35 -2.06; Ag 2.93 1.69 -2.06"}, "saddle of the hop": {"energy_over_the_lowest_site_eV": 0.036, "place": "a bridge", "nearest_neighbours_A": "2 Ag at 2.69, 1 Ag at 3.00", "height_over_the_clean_slab's_outermost_atom_A": 2.05, "most_displaced_atom_of_the_slab": "Ag, by 0.18 Å", "adatom's_Bader_charge_e": 0.24, "adatom's_Hirshfeld_moment_muB": 4.33, "cell's_moment_muB": 5.03, "change_in_the_work_function_eV": -0.26, "adatom's_rough_share_of_the_motion_along_the_path": 0.91, "atoms_around_the_adatom_A": "W 0.00 0.00 0.00; Ag -0.66 -1.50 -2.14; Ag 0.97 1.32 -2.14; Ag -1.97 1.14 -1.95; Ag 2.25 -1.30 -1.95; Ag -3.53 -1.36 -2.04; Ag -0.58 3.74 -2.04"}, "other site 1": {"energy_over_the_lowest_site_eV": 0.016, "place": "an hcp hollow (above an atom of the second layer)", "nearest_neighbours_A": "3 Ag at 2.75", "height_over_the_clean_slab's_outermost_atom_A": 2.1, "most_displaced_atom_of_the_slab": "Ag, by 0.08 Å", "adatom's_Bader_charge_e": 0.24, "adatom's_Hirshfeld_moment_muB": 4.36, "cell's_moment_muB": 5.03, "change_in_the_work_function_eV": -0.28, "atoms_around_the_adatom_A": "W 0.00 0.00 0.00; Ag 1.52 0.88 -2.11; Ag 0.00 -1.76 -2.11; Ag -1.53 0.88 -2.11; Ag 2.91 -1.68 -2.07; Ag -2.92 -1.68 -2.07; Ag 0.00 3.37 -2.07"}}, "clean_surface": {"work_function_eV": {"r²SCAN+rVV10": 4.48, "PBEsol": 4.55, "RPBE": 4.19}, "top_layer's_d_band_centre_from_the_Fermi_level_eV": {"r²SCAN+rVV10": {"Ag": -4.4}}}, "free_atom": {"moment_muB": {"r²SCAN+rVV10": 6.0, "PBEsol": 6.0, "RPBE": 6.0}, "note": "Each is that method's lowest state, while the real atom has 4 unpaired electrons (by ASE's table)."}, "run_times": ["r²SCAN+rVV10 relaxation of a bulk metal in the DFT code (1 atoms): 8 s on 8 vCPUs (AMD EPYC).", "r²SCAN+rVV10 relaxation of a clean slab (64 atoms): 350 s on 16 vCPUs (AMD EPYC).", "search for sites and paths on the learned potential PET-MAD-S v1.6.0 (65 atoms): 396 s on 8 vCPUs (AMD EPYC).", "r²SCAN+rVV10 single points that steer the search in the DFT code, 6 runs (65 atoms): 11 to 27 s each on one H100.", "search for sites and paths on the learned potential PET-OMat-S v1.0.0, corrected to the DFT points so far, 3 runs (65 atoms): 60 to 235 s each on 8 vCPUs (AMD EPYC, Intel Xeon).", "r²SCAN+rVV10 points that settle a minimum, and its search for lower states, in the DFT code, 2 runs (65 atoms): 32 to 33 s each on one H100.", "r²SCAN+rVV10 points that settle a saddle, and its search for lower states, in the DFT code (65 atoms): 35 s on one H100.", "r²SCAN+rVV10 single point of a clean slab, with the search for lower states, in the DFT code (64 atoms): 531 s on 16 vCPUs (Intel Xeon 6975P-C).", "r²SCAN+rVV10 states of a free atom in the DFT code (1 atoms): 31 s on 8 vCPUs (AMD EPYC).", "r²SCAN+rVV10 single points for the adatom's vibrations in the DFT code, 2 runs (65 atoms): 32 to 39 s each on one H100.", "PBEsol relaxation of a bulk metal in the DFT code (1 atoms): 8 s on 8 vCPUs (AMD EPYC).", "PBEsol relaxation of a clean slab, 2 runs (64 atoms): 33 to 220 s each on 16 vCPUs (AMD EPYC, AMD EPYC 9755).", "PBEsol single point of a clean slab, with the search for lower states, in the DFT code (64 atoms): 341 s on 16 vCPUs (AMD EPYC 9755).", "PBEsol states of a free atom in the DFT code (1 atoms): 13 s on 8 vCPUs (AMD EPYC).", "PBEsol points that settle a minimum, and its search for lower states, in the DFT code, 2 runs (65 atoms): 33 to 35 s each on one H100.", "PBEsol points that settle a saddle, and its search for lower states, in the DFT code (65 atoms): 32 s on one H100.", "RPBE relaxation of a bulk metal in the DFT code (1 atoms): 8 s on 8 vCPUs (AMD EPYC).", "RPBE relaxation of a clean slab, 2 runs (64 atoms): 32 to 329 s each on 16 vCPUs (AMD EPYC, Intel Xeon 6975P-C).", "RPBE single point of a clean slab, with the search for lower states, in the DFT code (64 atoms): 416 s on 16 vCPUs (Intel Xeon).", "RPBE states of a free atom in the DFT code (1 atoms): 13 s on 8 vCPUs (AMD EPYC).", "RPBE points that settle a minimum, and its search for lower states, in the DFT code, 2 runs (65 atoms): 28 to 50 s each on one H100.", "RPBE points that settle a saddle, and its search for lower states, in the DFT code (65 atoms): 34 s on one H100."]}